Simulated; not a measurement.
{"formula": "YPt9Sb2", "space_group": "P4/mmm", "property": "relaxed structure and formation energy", "method": {"name": "r²SCAN", "program": "our DFT code", "known_error": "On alloys and other crystals with few anions or none in our tests, it missed measured formation enthalpies by 0.05 eV per atom and volumes by 1.5% on average. Its competing phases and elements may have used any of our builds. Put on one zero, their energies agreed within 0.13 meV per atom in nine of ten, but about one magnetic run in fifty ended in another state."}, "notes": ["A learned potential took the relaxation's first steps, and DFT finished it. No distortion of lower symmetry was looked for, except any that an order of spins or orbitals brings, so the crystal may be unstable against one.", "The values with spin–orbit coupling rest on a further run, with no atom moved. All the others leave it out. In our tests on six compounds, our DFT code and VASP differed by 0.01 eV per atom on average in the coupling's effect on the formation energy.", "The hull is built from a list of measured and predicted phases of these elements, in the same method. Most of those were relaxed by a learned potential and then loosely by DFT, which in a few left the potential's cell as it was.", "In our tests the cohesive energies of 22 transition metals missed by 0.4 eV per atom on average, and a compound carries its elements' errors in proportion.", "The states at the Fermi level are averaged over about 0.1 eV.", "A label such as Pt1 counts that element's sites, in the structure's order.", "The formation energy is relative to hcp Y (ferromagnetic in r²SCAN, unlike the real metal; the moments lower that metal by about 40 meV per Y atom), fcc Pt and rhombohedral Sb.", "Our list of phases has no other structure of this formula, so none was compared."], "structure": {"cell": {"a": 4.073, "c": 12.162}, "sites": [["Y", "1a", 0, 0, 0], ["Pt", "1c", 0.5, 0.5, 0], ["Pt", "2e", 0, 0.5, 0.5], ["Pt", "2h", 0.5, 0.5, 0.339], ["Pt", "4i", 0, 0.5, 0.1715], ["Sb", "2g", 0, 0, 0.3311]], "relaxed_in": "r²SCAN", "before_relaxation": {"source": "a calculated one from the Alexandria database", "space_group": "P4/mmm", "cell": {"a": 4.105, "c": 12.271}, "sites": [["Y", "1a", 0, 0, 0], ["Pt", "1c", 0.5, 0.5, 0], ["Pt", "2e", 0, 0.5, 0.5], ["Pt", "2h", 0.5, 0.5, 0.3382], ["Pt", "4i", 0, 0.5, 0.1708], ["Sb", "2g", 0, 0, 0.3313]]}}, "values": {"formation_energy_eV_per_atom": -0.451, "energy_above_hull_meV_per_atom": 94, "cohesive_energy_eV_per_atom": 5.48, "band_gap_eV": 0.0, "states_at_fermi_level_per_eV_per_atom": 0.38, "unenhanced_sommerfeld_coefficient_mJ_per_K2_per_mol_of_atoms": 0.89, "density_g_per_cm3": 17.19, "volume_Å3_per_atom": 16.81, "magnetic_order": "none", "formation_energy_with_spin_orbit_eV_per_atom": -0.409, "band_gap_with_spin_orbit_eV": 0.0, "states_at_fermi_level_with_spin_orbit_per_eV_per_atom": 0.41, "dimensions_of_bonding": 3, "is_polar": false, "nearest_neighbours_Å": {"Pt–Sb": 2.81, "Pt–Pt": 2.83, "Y–Pt": 2.88}, "neighbours": {"Y": "12 Pt (4 at 2.88 and 8 at 2.92 Å) [cuboctahedron]", "Pt1": "4 Y at 2.88 Å and 8 Pt at 2.92 Å [cuboctahedron]", "Pt2": "8 Pt (4 at 2.83 and 4 at 2.88 Å) and 4 Sb at 2.89 Å [cuboctahedron]", "Pt3": "8 Pt (4 at 2.83 and 4 at 2.88 Å) and 4 Sb at 2.88 Å [cuboctahedron]", "Pt4": "2 Sb at 2.81 Å, 8 Pt (6 at 2.88 and 2 at 2.92 Å) and 2 Y at 2.92 Å", "Sb": "12 Pt (4 at 2.81, 4 at 2.88 and 4 at 2.89 Å) [cuboctahedron]"}, "lowest_mixture_of_other_formulas": [{"formula": "Pt5Sb2", "space_group": "Cmcm", "share_of_atoms": 0.467, "formation_energy_eV_per_atom": -0.302, "structure_is_by_analogy": true}, {"formula": "YPt5", "space_group": "P6/mmm", "share_of_atoms": 0.3, "formation_energy_eV_per_atom": -0.741, "structure_is_by_analogy": true}, {"formula": "YPt5Sb", "space_group": "P4/mmm", "share_of_atoms": 0.233, "formation_energy_eV_per_atom": -0.78, "structure_is_by_analogy": true}], "energy_above_that_mixture_meV_per_atom": 94}, "notes_on_the_results": {"notes": ["No lower state came from starting with parallel spins."]}, "run_times": {"relaxation_and_ground_state": ["The learned potential PET-MAD, first guess at the structure, which DFT may not use (12 atoms): 9 s on 4 vCPUs (AMD EPYC).", "Our DFT code, r²SCAN single point, 5 runs (12 atoms): from 18 s (144 k-points, light settings) to 43 s (432 k-points) on 4 vCPUs (Intel Xeon), summing to 2.5 min.", "Our DFT code, r²SCAN relaxation (12 atoms, 243 k-points, 5 steps): 10 s on 16 vCPUs (Intel Xeon).", "Our DFT code, r²SCAN single point with band energies (12 atoms, 256 k-points, bands at 130 k-points): 9 s on 16 vCPUs (Intel Xeon).", "Our DFT code, r²SCAN single point with density of states (12 atoms, 147 k-points, 1,176-point k-mesh for the density of states): 18 s on 16 vCPUs (Intel Xeon).", "Our DFT code, r²SCAN+SOC single point with density of states (12 atoms, 147 k-points, 1,176-point k-mesh for the density of states): 93 s on 16 vCPUs (Intel Xeon).", "Together these used 45 vCPU-minutes."]}}